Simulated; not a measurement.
{"formula": "AgCuAlF6", "space_group": "P-31c", "property": "band gap and magnetic moments under pressure", "method": {"name": "r²SCAN, from cells of slightly less and more volume with the shape and atoms relaxed, at 0 K", "program": "dft", "known_error": "In our tests of r²SCAN on nine mostly stiff crystals without moments, the gap's dE/d ln V was on average 1.0 eV from the measured one and its dE/dP 7 meV per GPa, though a soft crystal's error per GPa can be many times that, and those tests say nothing of a magnet's slopes."}, "notes": ["The remaining notes are on the crystal's structure and ground state.", "r²SCAN can choose the wrong magnetic order, or give one to a crystal that really has none."], "caution": "Some of these results are doubtful; see the notes after them.", "values": {"gap_slope_with_pressure_meV_per_GPa": -54.7, "gap_slope_with_log_volume_eV": 2.77, "least_direct_gap_slope_with_log_volume_eV": 2.52, "log_moment_slope_with_log_volume": 0.2, "hydrostatic_bulk_modulus_GPa": 50.6}, "structure": {"cell": {"a": 5.139, "c": 10.279}, "sites": [["Ag", "2b", 0, 0, 0], ["Cu", "2c", "1/3", "2/3", 0.25], ["Al", "2d", "2/3", "1/3", 0.25], ["F", "12i", 0.0309, 0.3867, 0.6506]], "relaxed_in": "r²SCAN", "starting_structure": "a calculated one from the Alexandria database"}, "ground_state": {"method": "r²SCAN", "program": "dft", "energy_above_hull_meV_per_atom": 50, "band_gap_eV": 0.82, "magnetic_order": "antiferromagnetic", "kind_of_order_is_decided_in_this_method": false}, "notes_on_the_results": {"notes": ["With 2% less and more volume (steps of 0.02 in ln V), and the shape and atoms relaxed, in the same magnetic order, the pressure changes by +1.07 and −0.96 GPa, which is a bulk modulus of 50.6 GPa. Each 1% of volume changes a by 0.10% and c by 0.81%.", "The r²SCAN gap changes by −55 meV when squeezed and by +56 meV when stretched, so dE/d ln V is 2.77 eV and dE/dP is −54.7 meV per GPa.", "The least direct gap changes by −50 meV when squeezed and by +51 meV when stretched, so its dE/d ln V is 2.52 eV and its dE/dP is −49.7 meV per GPa.", "The integral of the spin density's size, which is 0.12 μB per atom, changes by −0.42% when squeezed and by +0.37% when stretched, so d ln m/d ln V is 0.20.", "Its elastic constants didn't settle whether the structure is mechanically stable, and these results are for it with its symmetry kept.", "The remaining notes are on the crystal's structure and ground state.", "The magnetic order is undecided, since the lowest states are too close to rank with confidence.", "The gap depends on the order: in r²SCAN and on the same k-points, another state, with a net moment of 1.0 μB per formula unit, has a gap that is 0.11 eV narrower.", "A distortion to a lower symmetry strains the crystal by up to 1.7% and shifts atoms by up to 0.09 Å, which is averaged out in the structure that is given.", "Without a U, the gap in r²SCAN of a compound with moments on an open d shell can be several times too narrow."]}, "run_times": {"this_property": ["r²SCAN relaxation in a fixed cell, 7 runs (18 atoms, 160 k-points, spin-polarised): from 31 s (1 step) to 84 s (6 steps) on 16 vCPUs (AMD EPYC), summing to 7.3 min.", "r²SCAN single point with band energies, 3 runs (18 atoms, 160 k-points, bands at 58 k-points, spin-polarised): 30 to 43 s each on 16 vCPUs (AMD EPYC), summing to 1.8 min.", "Together these used 2.4 vCPU-hours."]}}